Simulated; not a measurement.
{"step": "Ta((CH3)3CN)(HN(CH3)2)(N(CH3)2)2(NH2)* → Ta((CH3)3CN)(N(CH3)2)2(NH2)* + HN(CH3)2*", "face": "ε-TaN(10-11)", "about": "Part of a network of reactions for the thermal atomic layer deposition of TaN on itself. The slab was cut from the crystal at rev-vdW-DF2's lattice (a = 5.210, c = 2.913 Å), and is 9.2 Å thick, with its lowest 58% of atoms held and N outermost. In rev-vdW-DF2 it had the lowest surface energy of 12 endings with the film's own formula, of 4 low-index faces that aren't polar, each in its smallest cell. In rev-vdW-DF2's tests of this slab with Cl, CO and an adatom, a finer k-mesh than the energies' moved an energy of adsorption by up to 0.02 eV (0.7%), a wider cell (where the site was the same) by 0.006 eV (0.3%), and more held layers by 0.03 eV (1.1%), where the percentages are of those energies' mean size. Vibrations are taken on a rigid slab, so by the reduced mass the stretch of a bond to one of its N, other than H's, can be a quarter or more too low. The film is taken to be this form of the crystal, though it may grow in another, or be amorphous.", "method": "Plane-wave PAW DFT in our DFT code. rev-vdW-DF2 made the structures and vibrations, from starts that learned potentials proposed, and r²SCAN+rVV10, optB88-vdW and RPBE are single points on those structures. optB88-vdW is close kin to rev-vdW-DF2, so their agreement shows little, and RPBE has no dispersion, so it binds large fragments too weakly. A star marks what is adsorbed. Each fragment is alone in its cell on a clean face, where a film that grows is crowded and rough. Energies are electronic, with no zero-point energy unless they say so. The slab is Ta84N84, with its lowest 98 atoms held, in a cell of 1.96 nm² by 30 Å, with a dipole correction. Its k-mesh is 2×2 shifted for structures and 2×2 shifted for energies, which are extrapolated from a Gaussian smearing of 0.2 eV. Each energy had a search for lower electronic states. rev-vdW-DF2's also tested for a magnet, and the other methods have spin only where it found one. Wavenumbers are with the slab held still, so by the reduced mass the stretch of a bond to one of its atoms is too low, by up to about half where that atom is much the lighter. Reactants and products are each at their lowest found, and apart, from runs that aren't among those timed here. Atoms count as bonded within 1.22 times the sum of their covalent radii plus 0.1 Å, and hollows of different stacking aren't told apart.", "search": "The learned potential PET-MAD began 18 scans and 40 guesses with the bonds half made, and refined the lowest, which it also tried at 24 other places. Another learned potential climbed from 32 copies of the lowest tops. DFT tried 3 of the lowest paths, and a lower one may exist. Moves between sites and conformers are taken to be faster than the step. One calculator jumped between all these structures, which is the likely cause of any warning on its trajectory's energy.", "known_errors": ["Against 15 barriers of small molecules on Ru, Rh, Ir and NiAl, derived from measurements (three are those of functionals that match molecular beams, one of them RPBE), the mean absolute error was 0.41 eV (46% of the mean size) in rev-vdW-DF2, 0.50 (55%) in r²SCAN+rVV10, 0.35 (39%) in optB88-vdW and 0.16 (18%) in RPBE. On average rev-vdW-DF2 put the 7 from the gas 0.56 eV (77%) too low, the 5 splittings on the surface 0.29 eV (31%) too low and the 3 recombinations 0.28 eV (22%) too high. In rev-vdW-DF2, 29 differences between them of over 0.2 eV (0.87 on average) were 58% off, and 86% had the right sign. So rev-vdW-DF2 missed our pass mark (0.2 eV and 25%, with differences under 50% off and 85% right in sign). RPBE met it. Trends between faces are barely tested. No measured case had a halogen, a precursor or a large ligand, or was on Mo or a silicide.", "In all 26 whole reactions that were checked against tabulated enthalpies (of metal halides, carbonyls and RuO₄), all four methods put the way from the gaseous precursor to the film too far uphill, by a mean 1.6 to 1.9 eV a molecule (47% to 57% of the mean size). Their spread doesn't show this error, and how it's shared among the steps is unknown.", "A random 162 steps were searched again on PET-MAD alone, about three times as hard and from another seed. In rev-vdW-DF2 its top was over 0.1 eV lower (about 14% of a typical barrier) in 24, and that much higher in 11. Only 10 of the lower ones were converged saddles that lead to the products, and those were at most 0.5 eV lower.", "As a test of the program alone, VASP made r²SCAN+rVV10 single points on the same structures for 1099 steps of smaller fragments without spin. Its barriers differed from our DFT code's by a mean 0.004 eV (0.6% of their mean size), and by at most 0.03."], "outcome": "The top is a saddle that was converged on DFT's forces, with a negative curvature along its mode. DFT relaxations from its two sides gave the structures before and after it. Those could stop at 0.05 eV/Å, so either may be a shelf and no true minimum.", "top_above_the_reactants_eV": {"rev-vdW-DF2": 0.01, "r²SCAN+rVV10": 0.02, "optB88-vdW": 0.01, "RPBE": -0.1, "range": "0.12 eV, of values near zero (0.01 eV without RPBE)"}, "reaction_energy_eV": {"rev-vdW-DF2": -2.2, "r²SCAN+rVV10": -2.27, "optB88-vdW": -2.17, "RPBE": -2.35, "range": "0.18 eV, 8% of their mean size (0.10 eV without RPBE)", "signs": "agree"}, "rates": {"about": "By transition-state theory, at kT/h over the highest in free energy of the top and the two sides, with no tunnelling, diffusion or count of equivalent paths. Where two fragments meet, a constant is per site, and is to be multiplied by both coverages. The adsorbate's atoms vibrate harmonically on a rigid slab, with imaginary modes and those under 50 cm⁻¹ raised to that, which understates the entropy of what is loosely bound.", "°C": [200, 300, 400], "forward": {"rev-vdW-DF2_zero_point_change_to_the_top_eV": -0.02, "rev-vdW-DF2_prefactor_over_the_top_at_300_°C_per_s": "3.3e+12", "log10_rate_constant_per_s": {"rev-vdW-DF2": [12.6, 12.6, 12.6], "r²SCAN+rVV10": [12.5, 12.5, 12.5], "optB88-vdW": [12.5, 12.6, 12.6], "RPBE": [13.0, 13.1, 13.1], "range": [0.5, 0.6, 0.6], "range_without_RPBE": [0.1, 0.1, 0.1]}}, "backward": {"rev-vdW-DF2_zero_point_change_to_the_top_eV": -0.01, "rev-vdW-DF2_prefactor_over_the_top_at_300_°C_per_s": "5.8e+11", "log10_rate_constant_per_s": {"rev-vdW-DF2": [-11.6, -7.5, -4.7], "r²SCAN+rVV10": [-12.5, -8.3, -5.3], "optB88-vdW": [-11.3, -7.3, -4.5], "RPBE": [-12.8, -8.4, -5.2], "range": [1.5, 1.1, 0.8], "range_without_RPBE": [1.2, 1.0, 0.8]}}}, "in_rev-vdW-DF2": {"apart": {"Ta((CH3)3CN)(HN(CH3)2)(N(CH3)2)2(NH2)*": "Ta to 1 N and 4 Ta; H to 1 Ta; N to 1 Ta (×3)", "Ta((CH3)3CN)(N(CH3)2)2(NH2)*": "Ta to 1 N and 4 Ta; N to 1 Ta (×3)", "HN(CH3)2*": "N to 1 Ta"}, "along_the_path": {"before": {"eV_against_the_top_on_the_structures_mesh": -0.01, "parting_Ta1–N20_Å": 2.63, "bonded": "Ta to 1 N and 4 Ta; H to 1 Ta; N to 1 Ta (×3)"}, "top": {"eV_against_the_top_on_the_structures_mesh": 0.0, "parting_Ta1–N20_Å": 2.9, "bonded": "Ta to 1 N and 4 Ta; H to 1 Ta; N to 1 Ta (×3)"}, "after": {"eV_against_the_top_on_the_structures_mesh": -0.09, "parting_Ta1–N20_Å": 3.89, "bonded": "Ta to 1 N and 4 Ta; N to 1 Ta (×3)"}}, "at_the_top": {"bonds_to_the_slab_Å": {"Ta1–N(s)": [2.27], "Ta1–Ta(s)": [2.97, 3.12, 3.46, 3.47], "H14–Ta(s)": [2.26], "N30–Ta(s)": [2.19], "N39–Ta(s)": [2.2], "N44–Ta(s)": [2.19]}, "own_bonds_Å": {"C2–C6": 1.54, "C6–C7": 1.54, "C6–C11": 1.56, "Ta1–N15": 1.83, "C6–N15": 1.44, "C16–N20": 1.47, "N20–C22": 1.47, "Ta1–N30": 2.47, "C26–N30": 1.49, "N30–C31": 1.48, "Ta1–N39": 2.31, "C35–N39": 1.49, "N39–C40": 1.48, "Ta1–N44": 2.23}, "bader_charge_e": -0.49, "bader_charges_e": {"Ta1": 2.03, "C2": 0.02, "C6": 0.43, "C7": 0.03, "C11": -0.03, "N15": -1.18, "C16": 0.32, "N20": -0.97, "C22": 0.33, "C26": 0.32, "N30": -1.16, "C31": 0.28, "C35": 0.29, "N39": -1.17, "C40": 0.3, "N44": -1.26}, "work_function_eV": {"clean": 4.27, "with_it": 3.39}, "d_band_centre_of_the_bonded_atoms_when_clean_eV": 0.88, "largest_move_of_a_slab_atom_Å": 0.19, "wavenumbers_cm-1": "28i 56 63 71 80 89 104 109 116 120 129 137 162 168 171 188 190 206 216 227 236 238 249 261 263 273 275 284 291 301 306 324 338 350 362 378 386 415 429 437 444 460 486 505 515 527 538 551 672 776 796 832 851 885 891 894 931 947 991 999 1000 1010 1043 1052 1065 1074 1085 1091 1101 1113 1120 1126 1156 1158 1188 1189 1195 1205 1225 1302 1335 1358 1373 1375 1379 1386 1400 1402 1410 1412 1413 1417 1422 1423 1428 1432 1433 1437 1441 1444 1446 1451 1455 1456 1461 1463 1469 1531 2654 2878 2879 2883 2891 2898 2902 2929 2933 2940 2944 2949 2954 2962 2983 2983 3004 3008 3009 3013 3017 3025 3031 3040 3063 3070 3084 3366 3388 3462", "structure_Å": "Ta1 0.00 0.00 1.57; C2 1.26 2.83 4.39; H3 2.00 3.50 4.87; H4 0.42 3.43 4.05; H5 0.90 2.12 5.16; C6 1.91 2.06 3.22; C7 3.17 1.33 3.72; H8 2.92 0.55 4.46; H9 3.71 0.86 2.89; H10 3.86 2.05 4.20; C11 2.39 3.13 2.19; H12 3.10 3.84 2.65; H13 1.54 3.68 1.77; H14 2.93 2.54 1.40; N15 0.99 1.14 2.60; C16 0.24 -0.78 5.20; H17 1.03 -0.10 4.88; H18 0.63 -1.81 5.20; H19 -0.07 -0.54 6.23; N20 -0.87 -0.69 4.24; H21 -1.22 0.27 4.26; C22 -1.95 -1.61 4.63; H23 -2.82 -1.50 3.97; H24 -2.28 -1.45 5.67; H25 -1.59 -2.64 4.55; C26 -1.77 2.51 2.57; H27 -1.65 2.20 3.62; H28 -2.58 3.25 2.51; H29 -0.84 2.98 2.24; N30 -2.07 1.33 1.72; C31 -3.36 0.81 2.26; H32 -4.10 1.62 2.28; H33 -3.79 0.01 1.65; H34 -3.24 0.46 3.31; C35 2.43 -1.83 2.39; H36 2.28 -1.70 3.47; H37 2.93 -0.94 2.00; H38 3.08 -2.70 2.22; N39 1.12 -2.02 1.71; C40 0.55 -3.25 2.30; H41 0.20 -3.07 3.34; H42 1.33 -4.03 2.34; H43 -0.26 -3.68 1.70; N44 -1.67 -1.46 1.41; H45 -1.42 -2.41 1.71; H46 -2.56 -1.29 1.88; Ta(s) 0.38 0.78 -1.27; Ta(s) -2.02 -1.63 -0.74; Ta(s) -2.23 1.76 -0.42; Ta(s) 1.30 -1.97 -0.48; N(s) 1.72 -0.02 0.08; Ta(s) 3.31 3.66 -0.52"}}, "notes": ["Whatever has over nine atoms other than H is in a wider cell than the rest. Each energy is taken against its own cell's clean slab.", "In RPBE the top lies below the reactants or the products, so the barrier is only the rise to the higher of those."], "run_times": ["a search for a fragment's poses with the learned potential PET-MAD (214 atoms): 3,207 s on 16 vCPUs (AMD EPYC).", "a search for a step's saddles with the learned potential PET-MAD (214 atoms): 3,121 s on 16 vCPUs (AMD EPYC).", "rev-vdW-DF2 search for a saddle and its ends in our DFT code, with the learned potential PET-MAD choosing the steps, 2 runs (214 atoms): 7,940 to 31,111 s each on 16 vCPUs (Intel Xeon).", "rev-vdW-DF2 relaxation of a slab in our DFT code (168 atoms): 202 s on 16 vCPUs (Intel Xeon).", "a run of our DFT code that needed more memory, 2 runs (168 to 214 atoms): 246 to 372 s each on 16 vCPUs (AMD EPYC, Intel Xeon).", "rev-vdW-DF2 single point on a slab in our DFT code, with a search for lower electronic states, 2 runs (168 to 214 atoms): 647 to 668 s each on 32 vCPUs (AMD EPYC, Intel Xeon).", "r²SCAN+rVV10 single point on a slab in our DFT code, with a search for lower electronic states, 2 runs (168 to 214 atoms): 569 to 951 s each on 16 vCPUs (AMD EPYC, Intel Xeon).", "optB88-vdW single point on a slab in our DFT code, with a search for lower electronic states, 2 runs (168 to 214 atoms): 178 to 331 s each on 16 vCPUs (AMD EPYC, Intel Xeon).", "RPBE single point on a slab in our DFT code, with a search for lower electronic states, 2 runs (168 to 214 atoms): 201 to 332 s each on 16 vCPUs (AMD EPYC, Intel Xeon).", "rev-vdW-DF2 single point on a slab in our DFT code, with a search for lower electronic states (168 atoms): 150 s on 16 vCPUs (AMD EPYC).", "searches for saddles and their ends with a learned potential, and not DFT (214 atoms): 54 s on one shared H100.", "rev-vdW-DF2 force constants of an adsorbate by finite differences in our DFT code, 8 runs (214 atoms): 3,085 to 5,764 s each on 16 vCPUs (AMD EPYC, Intel Xeon)."]}